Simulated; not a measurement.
{"formula": "Ca3La4O9", "space_group": "R3", "property": "spin–orbit splittings at the band edges", "method": {"name": "r²SCAN with spin–orbit coupling", "program": "dft", "known_error": "In our tests on 11 semiconductors with no atom heavier than tellurium, r²SCAN's split-off energies were typically 5% under the measured ones (in Carrier and Wei, arXiv:cond-mat/0403409), while its gaps are usually too narrow, and its spin splittings have had only one test against measurement (Sakano et al., arXiv:1205.3005)."}, "notes": ["The bands, and so the gap, were made self-consistent with spin–orbit coupling, with no atom moved.", "The remaining notes are on the crystal's structure and ground state.", "The gap in r²SCAN is typically 20 to 30% too narrow, by our tests."], "caution": "The crystal's structure or ground state is in some doubt; see the notes after the results.", "values": {"r²SCAN_gap_without_the_coupling_eV": 3.85, "r²SCAN_gap_with_the_coupling_eV": 3.82, "valence_top_at": "Γ", "conduction_bottom_at": "Γ", "valence_spin_splitting_meV": 10, "valence_spin_splitting_coefficient_α_eV_Å": 0.1, "conduction_spin_splitting_meV": 0, "conduction_spin_splitting_coefficient_α_eV_Å": "under 0.05"}, "structure": {"cell": {"a": 6.029, "c": 26.612}, "sites": [["Ca", "3a", 0, 0, 0], ["Ca", "3a", 0, 0, 0.1808], ["Ca", "3a", 0, 0, 0.5635], ["La", "3a", 0, 0, 0.3064], ["La", "3a", 0, 0, 0.4365], ["La", "3a", 0, 0, 0.7376], ["La", "3a", 0, 0, 0.8722], ["O", "9b", 0.0229, 0.6668, 0.036], ["O", "9b", 0.0269, 0.3381, 0.9225], ["O", "9b", 0.0233, 0.6948, 0.4857]], "relaxed_in": "r²SCAN", "starting_structure": "a guess, made by putting other elements into a known structure and scaling its cell"}, "ground_state": {"method": "r²SCAN", "program": "dft", "energy_above_hull_meV_per_atom": 186, "magnetic_order": "none"}, "notes_on_the_results": {"notes": ["Without the coupling, neither edge is a threefold level that lies clear of the other bands, so no split-off energy is given.", "Spins at the valence edge: the band's two branches lie 9.9 meV apart. The edge lies 0.054 Å⁻¹ from Γ, where time reversal makes them meet, and under 1 meV higher than the band there. Near Γ they part by 2αk, with a linear coefficient α of 0.10 eV Å across [0 0 1] and next to nothing along it. The spins circle round the point at right angles to k, in Rashba's pattern. Their component along any one axis makes up at most 50% of their squared length, with each direction of k weighted by its splitting squared. By the same measure, Rashba's pattern makes up 99%.", "Spins at the conduction edge: the band's two branches lie within 1 meV of each other. Near Γ they have no splitting that is linear in k, or one with a coefficient under 0.05 eV Å.", "The remaining notes are on the crystal's structure and ground state.", "The crystal's relaxation moved far from the starting structure."]}, "run_times": {"this_property": ["r²SCAN+SOC single point with band energies (16 atoms, 32 k-points, with a search for the band edges over many further k-points): 42 s on 16 vCPUs (AMD EPYC)."]}}